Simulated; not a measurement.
{"formula": "Ca2P2Se6", "space_group": "R-3", "property": "effective masses", "method": {"name": "r²SCAN+rVV10 without spin–orbit coupling or phonons, as the bare bands' conductivity masses, averaged over each edge's carriers at 300 K", "program": "The DFT code and BoltzTraP2 26.3.1", "known_error": "We have no test on bands as narrow as its holes', whose masses depend strongly on the functional, and whose real carriers often hop as small polarons, while in our tests the electrons' masses of 12 semiconductors were 8% off HSE06's."}, "notes": ["A carrier's mass is the harmonic mean over directions.", "The distance to the next band is the least at one k-point, among the states within 0.1 eV of the edge.", "Coordinates of k are in the reciprocal axes of the conventional cell.", "The remaining notes are on the crystal's structure and ground state.", "The gap in r²SCAN+rVV10 is typically 20 to 30% too narrow, by our tests."], "structure": {"cell": {"a": 6.786, "c": 20.154}, "sites": [["Ca", "6c", 0, 0, 0.1834], ["P", "6c", 0, 0, 0.4445], ["Se", "18f", 0.0032, 0.3834, 0.2541]], "relaxed_in": "r²SCAN+rVV10", "starting_structure": "a guess, made by putting other elements into another crystal's structure, and relaxing or resizing it with learned potentials"}, "values": {"electron_mass_mₑ": 0.91, "electron_masses_by_direction_mₑ": {"in the ab plane": 0.62, "along c": 16}, "electron_density_of_states_mass_mₑ": 3.8, "effective_density_of_conduction_states_at_300_K_per_cm3": 1.8e+20, "conduction_bottom_at": "near k = (0.33, 0.31, 0.46)", "distance_to_the_next_conduction_band_eV": 0.47, "hole_mass_mₑ": 3.1, "hole_masses_by_direction_mₑ": {"in the ab plane": 2.5, "along c": 5.5}, "hole_density_of_states_mass_mₑ": 8.9, "effective_density_of_valence_states_at_300_K_per_cm3": 6.7e+20, "valence_top_at": "near k = (0.2, 0.4, 1)", "distance_to_the_next_valence_band_eV": 0.02}, "ground_state": {"method": "r²SCAN+rVV10", "program": "dft", "energy_above_hull_meV_per_atom": 47, "magnetic_order": "none"}, "notes_on_the_results": {"notes": ["The remaining notes are on the crystal's structure and ground state.", "The crystal lies 47 meV per atom above another structure of this formula, a measured one (COD 1536182) in space group P2_1/c."]}, "run_times": {"this_property": ["r²SCAN+rVV10 single point with band energies, 2 runs (10 atoms, 50 k-points): 8 s (bands at 2 k-points) and 14 s (bands at 36 k-points) on 4 vCPUs (AMD EPYC).", "r²SCAN+rVV10 single point with band energies, 4 runs (10 atoms, 50 k-points): from 15 s (bands at 256 k-points) to 21 s (bands at 264 k-points) on 16 vCPUs (AMD EPYC), summing to 69 s.", "BoltzTraP2, band interpolation and Boltzmann transport (10 atoms, 6 bands, 532 irreducible k-points): 7 s on 4 vCPUs (Intel Xeon).", "Together these used 20 vCPU-minutes."]}}